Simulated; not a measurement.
{"formula": "La2Ti2SiO9", "space_group": "C2/m", "property": "point defect", "of": {"defect": "N on O's site", "site": ["O", "4i", 0.4726, 0, 0.814]}, "method": {"name": "r²SCAN supercell at one k-point, searched from several starting structures in PBEsol, relaxed in VASP, given its energies by single points in our DFT code, corrected for its size, and set against HSE06's band edges", "program": "VASP 6.6.1 for the supercells' structures, with our DFT code for their energies, our DFT code for the band edges and the permittivity, and pydefect 0.10.1 for the correction", "known_error": "Twenty-four acceptors' levels were 0.26 eV from measured ones on average, and mostly too deep; formation energies were 0.5 eV off for Schottky and Frenkel pairs, nearly all in halides, and a like calculation of neutral oxygen vacancies was 0.8 eV off. All those tests but the oxygen vacancies' had VASP's energies for the supercells, and not our DFT code's. The cells weren't relaxed again in our DFT code, which would usually change the energies only slightly. A capture's relaxation and emission peak are more sensitive to that."}, "notes": ["No charge more positive than +3 was calculated, though it may reach one, so a level may be missing, and the formation energy too high. Only the nearest neighbours are listed, so longer bonds may be left out. In such a compound of Ti, HSE06's gap may be too wide as well as too narrow, and the levels' depths err with it. The edges' error also passes into the formation energies of charged states, and of those with a shallow or localised carrier.", "The remaining notes are on the crystal's structure and ground state.", "In a wide-gap oxide of Ti, V, Nb, Ta, Mo or W, the gap in r²SCAN is typically 0 to 15% below the measured edge of absorption, by our tests."], "caution": "Some of these results are doubtful; see the notes after them.", "values": {"host_band_gap_eV": 4.25, "stable_charges": null, "transition_levels": [{"charges": "+3/+2", "above_valence_band_eV": null, "below_conduction_band_eV": null}, {"charges": "+2/+1", "above_valence_band_eV": null, "below_conduction_band_eV": null}, {"charges": "+1/-1", "above_valence_band_eV": null, "below_conduction_band_eV": null}], "formation_energy_with_fermi_level_at_valence_band_top_eV": {"+3": null, "+2": null, "+1": null, "0": 2.54, "-1": 4.23}, "formation_energy_with_fermi_level_in_mid_gap_eV": 2.11, "growth_for_these_energies": {"favours_the_defect": "most", "chemical_potentials_from_elements_at_0_K_eV": {"N": -1.03, "O": -3.63}, "in_equilibrium_with": ["N₂ gas at 1000 K and 1 bar", "solid La₂Si₂O₇ from the Materials Project", "solid TiN from the Materials Project", "solid La₂Ti₂O₇ from the Materials Project"]}, "unpaired_electrons": {"+3": null, "+2": null, "+1": 0, "-1": 0}, "capture_of_a_carrier": {"charge_before": 0, "captures": "electron", "zero_phonon_line_eV": 2.56, "relaxation_energy_eV": null, "mean_phonon_energy_meV": null, "huang_rhys_factor": null, "classical_barrier_to_nonradiative_capture_eV": null, "emission_peak_if_radiative_eV": null, "emission_width_at_300_K_eV": null}}, "structure": {"cell": {"a": 17.025, "b": 5.744, "c": 7.66, "beta": 111.09}, "sites": [["La", "4i", 0.1057, 0, 0.6947], ["La", "4i", 0.2114, 0, 0.3042], ["Ti", "4g", 0, 0.2412, 0], ["Ti", "4i", 0.4187, 0, 0.5523], ["Si", "4i", 0.3382, 0, 0.0208], ["O", "4h", 0, 0.2783, 0.5], ["O", "4i", 0.0242, 0, 0.1779], ["O", "4i", 0.2451, 0, 0.8695], ["O", "4i", 0.3463, 0, 0.2368], ["O", "4i", 0.4726, 0, 0.814], ["O", "8j", 0.1169, 0.2576, 0.0126], ["O", "8j", 0.1605, 0.2604, 0.4819]], "relaxed_in": "r²SCAN", "starting_structure": "a measured one from the Crystallography Open Database"}, "ground_state": {"method": "r²SCAN", "program": "our DFT code", "energy_above_hull_meV_per_atom": 0, "magnetic_order": "none"}, "notes_on_the_results": {"notes": ["Charges from +3 to −1 were calculated, in a supercell of 84 atoms whose images lie 9.6 Å apart. There, at one mean-value k-point, away from Γ, VASP relaxed 17 defect structures with PBEsol, and then, with r²SCAN, the best at each charge that the defect held. A relaxation stops, often at its first step in the second functional, once it is predicted to gain under 4 meV more in the first or 8 meV in the second, and that gain is counted. One that runs out of steps may have up to 50 meV left. The size correction (after Kumagai and Oba) uses a static permittivity of 26 to 40 by axis. Of three sites it is on the one that is lowest at a charge of −1, by 0.47 and 0.69 eV in PBEsol. Its other charges were started only there, and on another site its levels may differ. Of the seven sites that O has, only three were calculated.", "Aligned by the mean electrostatic potential, HSE06's valence-band top lies 0.67 eV below r²SCAN's, and its conduction-band bottom 0.51 eV above r²SCAN's, whose gap is 3.07 eV with the supercell's settings. Unless it is said below, a deep level stays put while those edges move, so its depth changes by that edge's shift.", "The formation energies and levels are from single points in our DFT code with r²SCAN, at the same k-point, on the structures that VASP relaxed: the perfect cell's and the defect's at charges of +3, +2, +1, 0 and −1. The elements' energies are our DFT code's too, as the chemical potentials are. The structures, the spins, the orbitals that decide which states count and the relaxation that follows a capture are VASP's. So are r²SCAN's own gap and band edges above, and the energy by which the perfect crystal traps a carrier, which therefore compares only roughly with the energies here.", "At a charge of −1, it has 3 Ti at 1.90 Å, where O had 3 Ti at 1.88 to 1.99 Å. At a charge of +2, with one unpaired electron and 84% of the atoms' spin on one N and one O, it has 1 O at 1.34 Å and 2 Ti at 1.96 to 2.14 Å, where O had 3 Ti at 1.88 to 1.99 Å (of which 1 Ti is now 2.75 Å away), and lies 0.8 Å off the site, and one O atom has moved 1.0 Å towards the defect's site. At a charge of +3, it has 1 O at 1.25 Å and 1 Ti at 2.00 Å, where O had 3 Ti at 1.88 to 1.99 Å (of which 2 Ti are now 2.27 to 3.08 Å away), and lies 1.0 Å off the site, and one O atom has moved 0.9 Å towards the defect's site.", "At a charge of +1 it or the atoms near it can rearrange, but the best such structure that was found misses being stable by 0.61 eV where it comes nearest: it has 1 O at 1.50 Å and 3 Ti at 2.02 to 2.10 Å, where O had 3 Ti at 1.88 to 1.99 Å, and lies 0.5 Å off the site, and one O atom has moved 0.8 Å towards the defect's site.", "At a charge of 0 the defect can capture an electron from the conduction-band bottom, which frees 2.56 eV. The energy that the atoms then give to phonons is too sensitive to the small forces that were left on the initial structure, so it isn't given, and nor is what follows from it. Any error in HSE06's gap passes into these energies. This capture is at the level (0/−1), 1.69 eV above the valence-band top and 2.56 eV below the conduction-band bottom. That isn't among the levels above, since the state at a charge of 0 misses being stable by 0.23 eV where it comes nearest. In that state, with one unpaired electron and 67% of the atoms' spin on one N, it has 3 Ti at 1.98 to 2.04 Å, where O had 3 Ti at 1.88 to 1.99 Å. The electron is taken from its band's edge, though by this method it first traps itself in this crystal, by 0.62 eV, which would lower the zero-phonon line by as much.", "The closed shell at a charge of +1 came out unstable beside a stable open one, from whose structure it wasn't started. So a lower form or spin of it may have been missed, and its energy and levels aren't settled.", "These numbers aren't settled, and are only for information. With the Fermi level at the valence-band top, the formation energy came out at 1.00 eV at a charge of +1.", "N₂ and O₂ are taken as no richer than at 1000 K and 1 bar, and all else is at 0 K. With the Fermi level near enough to the valence-band top, or less than 0.02 eV below the conduction-band bottom, its energy is below zero, so it would form until it had pushed the Fermi level back.", "With two or more holes, this defect may have a lower structure than the search found, since the atoms around it can then bond or move in more ways than were tried. So the values that this is likeliest to change aren't given, and the others are for the structures that were found."]}, "run_times": {"this_property": ["Our DFT code, r²SCAN single point (28 atoms, 36 k-points): 7 s on 16 vCPUs (AMD EPYC).", "Our DFT code, HSE06 single point with band energies (28 atoms, 16 k-points, bands at 2 k-points): 2.2 min on 16 vCPUs (AMD EPYC).", "Our DFT code, r²SCAN single point with band energies (28 atoms, 60 k-points, bands at 4 k-points): 20 s on 4 vCPUs (AMD EPYC 9R45).", "Our DFT code, r²SCAN DFPT Γ-point phonons, permittivity and Born charges with their ground state (28 atoms, 36 k-points, further k-points of its own for the field's response): 93 s on 16 vCPUs (AMD EPYC).", "pydefect, finite-size charge corrections, 21 runs: 2 s each on 4 vCPUs (Intel Xeon), summing to 42 s.", "Our DFT code, r²SCAN single point, 6 runs (84 atoms, 1 k-point): from 35 s (charged cell) to 98 s on 4 vCPUs (Intel Xeon), summing to 6.4 min.", "Its runs, timed or not, include those on the perfect crystal, and any on an element, but not those behind its hull of competing phases."]}}